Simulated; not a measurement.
{"formula": "C14H8MnN8", "space_group": "C2/c", "property": "magnetic ordering temperature, exchange couplings and magnons", "method": {"name": "r²SCAN+rVV10 fit to collinear orders' energies, with a classical Monte Carlo", "program": "The DFT code and UppASD 6.0.2", "known_error": "On insulators in our tests, it came within a quarter of the measured ordering temperature for 8 of 17, and was mostly too high."}, "notes": ["These values belong to the calculated collinear order, which may well not be the real one, and another order would have others.", "The couplings are from the energies of collinear orders, with the relaxed crystal held. 13 runs were made, in cells of up to 124 atoms. The k-meshes have 8 to 16 points.", "The model leaves out anisotropy, which can hold a collinear order against a small gain.", "The Curie–Weiss temperature is much rougher than an ordering temperature, and can have the wrong sign where couplings compete.", "A coupling's neighbours are the number of such pairs that an atom of its first site has, on average.", "With the same couplings, quantum spins S would have mean-field and Curie–Weiss temperatures (S + 1)/S times as large as these classical ones.", "For Cr, Mn, Fe and Ni, r²SCAN's couplings are about 1.2 to 2.2 times too strong (judging by Alaei et al., arXiv:2504.15764). Classical spins order too low, which partly hides that in the temperature.", "The remaining notes are on the crystal's structure and ground state.", "Without a U, the gap in r²SCAN+rVV10 of a compound with moments on an open d shell can be several times too narrow.", "r²SCAN+rVV10 can choose the wrong magnetic order, or give one to a crystal that really has none."], "caution": "Some of these results are doubtful; see the notes after them.", "structure": {"cell": {"a": 6.651, "b": 17.152, "c": 12.36, "beta": 89}, "sites": [["Mn", "4e", 0, 0.1266, 0.25], ["C", "8f", 0.0578, 0.2069, 0.6036], ["C", "8f", 0.0935, 0.303, 0.2814], ["C", "8f", 0.1347, 0.134, 0.6286], ["C", "8f", 0.1624, 0.2721, 0.6377], ["C", "8f", 0.1906, 0.3712, 0.3124], ["C", "8f", 0.2471, 0.5001, 0.1038], ["C", "8f", 0.2329, 0.4125, 0.965], ["N", "8f", 0.1636, 0.4439, 0.0526], ["N", "8f", 0.1668, 0.2325, 0.3077], ["N", "8f", 0.2173, 0.1215, 0.1132], ["N", "8f", 0.1897, 0.0498, 0.3415], ["H", "8f", 0.0791, 0.2137, 0.9415], ["H", "8f", 0.0598, 0.0811, 0.6038], ["H", "8f", 0.1091, 0.3305, 0.6209], ["H", "8f", 0.1317, 0.4278, 0.2916]], "relaxed_in": "r²SCAN+rVV10", "starting_structure": "a measured one from the Crystallography Open Database"}, "values": {"neel_temperature_K": null, "mean_field_temperature_K": null, "curie_weiss_temperature_K": -9.4, "model_keeps_the_order": false, "magnon_bandwidth_meV": null, "mean_spins_with_what_they_induce_μB": {"Mn": 5.0}, "chief_couplings": [{"pair": "Mn–Mn", "distance_Å": 6.65, "neighbours": 2, "spins": "parallel", "J_meV": -0.03}, {"pair": "Mn–Mn", "distance_Å": 7.55, "neighbours": 2, "spins": "opposed", "J_meV": -1.2}, {"pair": "Mn–Mn", "distance_Å": 8.15, "neighbours": 2, "spins": "opposed", "J_meV": 0.0}, {"pair": "Mn–Mn", "distance_Å": 8.24, "neighbours": 2, "spins": "opposed", "J_meV": 0.0}]}, "ground_state": {"method": "r²SCAN+rVV10", "program": "dft", "energy_above_hull_meV_per_atom": 252, "magnetic_order": "antiferromagnetic"}, "notes_on_the_results": {"notes": ["They are fitted to E = −Σ J e·e over pairs of unit vectors, so a positive J favours parallel spins. There are 5 couplings, out to 9.2 Å, which take in those of longer bonds. Of the couplings, 1 is too small to tell from none, and taken as none. The fit misses the energies by 0.00 meV per spin, where those energies span 2.5 meV per spin. One of the orders lies 0.06 meV per spin below the calculated order.", "All of one atom's couplings add up to: Mn +2.34 meV. In such a sum each counts as positive where it favours this order. In the model, parallel spins lie 2.4 meV per spin above this order, with the structure held.", "Cooled in UppASD, the model ends in a spiral or canted state, 0.06 meV per spin below this order. That gain is 4.6% of the cooled state's energy. In that state the Mn–Mn pairs at 6.65 Å that are parallel in this order have a mean cosine of −0.99, and the Mn–Mn pairs at 8.24 Å that are opposed in this order have a mean cosine of +0.06.", "In a classical Monte Carlo (UppASD) the cooled state orders at 1.3 K, against 9.5 K in mean field. Since that state isn't the collinear order that was calculated, neither of its temperatures is given as a value. In one direction its order has next to no stiffness, since its layers or chains are hardly coupled or since couplings cancel, and a lone layer or chain of such spins never quite orders. So the Monte Carlo's figure is only an estimate: the temperature at which the order spreads across the finite sample that was simulated, or across one of its layers. Whether and where the real crystal orders would depend on its anisotropy and on quantum fluctuations, which are left out.", "The remaining notes are on the crystal's structure and ground state.", "The crystal's relaxation moved far from the starting structure.", "Its volume ends 7% smaller than in the measured structure from which it began. The calculation leaves out thermal and zero-point expansion."]}, "run_times": {"this_property": ["r²SCAN+rVV10 single point, 13 runs (spin-polarised): from 17 s (62 atoms, 16 k-points) to 34 s (124 atoms, 12 k-points) on 16 vCPUs (AMD EPYC), summing to 5.5 min.", "UppASD, classical Heisenberg Monte Carlo temperature scan with the model's ground state (2 spins and 8 couplings per cell, supercells of some thousands of spins): 2.0 min on 16 vCPUs (AMD EPYC).", "Together these used 2.0 vCPU-hours."]}}